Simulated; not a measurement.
{"formula": "Sr2CaTaO6", "space_group": "C2/m", "property": "band gap", "method": {"name": "HSE06, without phonons or spin–orbit coupling", "program": "dft", "known_error": "We have no test on such magnets, and in our tests on 44 magnetic insulators of 3d metals HSE06 missed the measured gap by 0.7 eV on average."}, "notes": ["HSE06 with spin–orbit coupling isn't set up here for magnets.", "Spin–orbit coupling, which is left out, may change this gap.", "The remaining notes are on the crystal's structure and ground state.", "r²SCAN can give a metal moments that are too large, or that the real one lacks, and can choose the wrong order."], "caution": "The crystal's structure or ground state is in some doubt; see the notes after the results.", "structure": {"cell": {"a": 10.104, "b": 5.893, "c": 5.895, "beta": 124.76}, "sites": [["Sr", "4i", 0.2471, 0, 0.7289], ["Ca", "2a", 0, 0, 0], ["Ta", "2d", 0, 0.5, 0.5], ["O", "4i", 0.272, 0, 0.1742], ["O", "8j", 0.0552, 0.2646, 0.326]], "relaxed_in": "r²SCAN", "starting_structure": "a calculated one from the Alexandria database"}, "values": {"band_gap_eV": 0.1, "gap_type": "direct", "valence_top_at": "Γ", "conduction_bottom_at": "Γ", "least_direct_gap_eV": 0.1, "band_gap_with_spin_orbit_eV": null, "sizes_of_the_largest_moments_within_atomic_spheres_μB": {"O": 0.26}}, "ground_state": {"method": "r²SCAN", "program": "dft", "energy_above_hull_meV_per_atom": 102, "band_gap_eV": 0.0, "band_gap_with_spin_orbit_eV": 0.0, "magnetic_order": "ferromagnetic"}, "notes_on_the_results": {"notes": ["Both edges belong to the minority spin.", "The remaining notes are on the crystal's structure and ground state.", "The crystal's carriers and moments are those of holes in its anions' p bands. A functional without exact exchange spreads such holes too far, and so can a hybrid on the same symmetric structure. A real crystal would probably trap them, on single anions or in bonds between two, and not be a magnetic metal."]}, "run_times": {"this_property": ["HSE06 single point with band energies, 2 runs (10 atoms, 5×5×5 k-mesh, spin-polarised): 45 s (bands at 5 k-points) and 79 s (bands at 17 k-points) on 16 vCPUs (Intel Xeon).", "PBEsol+U single point (10 atoms, 16 k-points, spin-polarised): 5 s on 4 vCPUs (AMD EPYC).", "HSE06 single point (10 atoms, 5×5×5 k-mesh, spin-polarised): 49 s on 16 vCPUs (Intel Xeon).", "Together these used 46 vCPU-minutes."]}}